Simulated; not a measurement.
{"formula": "Zn4Te3Se", "space_group": "P-43m", "property": "point defect", "of": {"defect": "interstitial Te"}, "method": {"name": "r²SCAN+rVV10 supercell at one k-point, searched from several starting structures in PBEsol, corrected for its size, and set against HSE06's band edges", "program": "VASP 6.6.1, with our DFT code for the band edges and the permittivity, and pydefect 0.10.1 for the correction", "known_error": "This sort of defect wasn't checked systematically, but donors' levels deeper than 0.1 eV were 0.4 eV from measured ones on average, and anion vacancies' 0.6 eV; formation energies were 0.5 eV off for Schottky and Frenkel pairs, nearly all in halides, and a like calculation of neutral oxygen vacancies was 0.8 eV off."}, "notes": ["Charges from +4 to −2 were calculated, in a supercell of 48 atoms whose images lie 10.3 Å apart. There, at one mean-value k-point, away from Γ, VASP relaxed 33 defect structures with PBEsol, and then, with r²SCAN+rVV10, the best at each charge that the defect held. A relaxation stops, often at its first step in the second functional, once it is predicted to gain under 4 meV more in the first or 8 meV in the second, and that gain is counted. One that runs out of steps may have up to 50 meV left. The size correction (after Kumagai and Oba) uses a static permittivity of 10.2.", "The remaining notes are on the crystal's structure and ground state.", "The gap in r²SCAN+rVV10 is typically 20 to 30% too narrow, by our tests.", "With spin–orbit coupling a gap in r²SCAN+rVV10 is usually too narrow, so it needn't be nearer the real one than the gap without."], "caution": "Some of these results are doubtful; see the notes after them.", "structure": {"cell": {"a": 5.974}, "sites": [["Zn", "4e", 0.2406, 0.2406, 0.2406], ["Te", "3c", 0, 0.5, 0.5], ["Se", "1a", 0, 0, 0]], "relaxed_in": "r²SCAN+rVV10", "starting_structure": "an ordered model of a disordered alloy, made by putting other elements into a structure from the Materials Project or the Crystallography Open Database and relaxing it with the learned potential PET-OMat"}, "values": {"host_band_gap_eV": 2.08, "stable_charges": [1, 0], "transition_levels": [{"charges": "+1/0", "above_valence_band_eV": 0.26, "below_conduction_band_eV": 1.83}], "formation_energy_with_fermi_level_at_valence_band_top_eV": {"+3": 3.03, "+2": 2.19, "+1": 2.12, "0": 2.38, "-1": 4.95}, "formation_energy_with_fermi_level_in_mid_gap_eV": 2.38, "growth_for_these_energies": {"favours_the_defect": "most", "chemical_potentials_from_elements_at_0_K_eV": {"Te": 0.0}, "in_equilibrium_with": ["the phases into which the crystal would decompose, in its place", "elemental Te"]}, "opposite_growth": {"chemical_potentials_from_elements_at_0_K_eV": {"Te": -1.07}, "in_equilibrium_with": ["the phases into which the crystal would decompose, in its place", "elemental Zn", "solid ZnSe from the Materials Project"], "adds_to_formation_energy_eV": 1.07}, "unpaired_electrons": {"+1": 1, "0": 0}, "capture_of_a_carrier": {"charge_before": 1, "captures": "electron", "zero_phonon_line_eV": 1.83, "relaxation_energy_eV": 0.23, "mean_phonon_energy_meV": 19, "huang_rhys_factor": 11.8, "classical_barrier_to_nonradiative_capture_eV": 2.82, "emission_peak_if_radiative_eV": 1.6, "emission_width_at_300_K_eV": 0.26}}, "ground_state": {"method": "r²SCAN+rVV10", "program": "our DFT code", "energy_above_hull_meV_per_atom": 18, "magnetic_order": "none"}, "notes_on_the_results": {"notes": ["Aligned by the mean electrostatic potential, HSE06's valence-band top lies 0.27 eV below r²SCAN+rVV10's, and its conduction-band bottom 0.24 eV above r²SCAN+rVV10's, whose gap is 1.58 eV with the supercell's settings. These values leave out spin–orbit coupling, which narrows the ground state's gap by 0.24 eV. Unless it is said below, a deep level stays put while those edges move, so its depth changes by that edge's shift.", "No negative state was found to be stable in the gap (though the crossing (0/−1) lies only 0.49 eV inside the conduction band).", "At a charge of 0, it has 1 Se at 2.49 Å and 2 Zn at 2.56 to 2.63 Å, and one Se atom has moved 1.4 Å away from it. At a charge of +1, with one unpaired electron and 44% of the atoms' spin on one Te, it has 1 Se at 2.45 Å and 2 Zn at 2.64 to 2.72 Å, and one Se atom has moved 1.5 Å away from it.", "At a charge of +2 it or the atoms near it can rearrange, but the best such structure that was found misses being stable by 0.07 eV where it comes nearest: it has 1 Zn at 2.55 Å and 2 Te at 2.75 Å, and one Zn atom has moved 1.1 Å away from it.", "These energies put the crystal 18 meV per atom above its competing phases of other formulas, which is within the functional's error, so it is taken as level with them, which narrows the chemical potentials' range or fixes them.", "At a charge of +1 the defect can capture an electron from the conduction-band bottom, which frees 1.83 eV. The atoms then move, by 3.3 amu^½ Å in mass-weighted distance, and give 0.23 eV to phonons, so the emission peaks at 1.60 eV. Of that relaxation, 0.06 eV is the correction for the cell's size, mostly for the ions' polarisation beyond it. The motion and its forces are only those within the cell. By the forces that set off that motion, the phonons' mean energy is 19 meV, and so the Huang–Rhys factor is 12. That makes the band 0.16 eV wide at half its height in the cold, and 0.26 eV at 300 K. The two states' parabolas cross 2.8 eV up, which is the classical barrier to capture without light. Any error in HSE06's gap passes into these energies. Stiff modes rule the phonons' mean energy, so the Huang–Rhys factor is a lower bound. In our tests in GaN, this method's emission peaks were 0.15 to 0.9 eV too low.", "With the Fermi level at the valence-band top, the formation energy is 3.22 eV at a charge of +4 and 8.03 eV at −2. By these runs those charges are never stable, and in a larger cell the defect may not keep them.", "At a charge of +3, where it isn't stable, the last carriers may be the band's own, which only so small a cell holds near the defect. The size correction reaches 2.2 eV, so the energy at a charge of +3 is less sure. The level (+1/0) lies inside r²SCAN's own valence band, and would leave the gap if it moved with that edge to HSE06's. Each charge's spin was chosen in PBEsol, at a k-point that splits degenerate levels, so a higher one may be the true one. Only its likeliest places were calculated, so a lower one may have been missed. Only the nearest neighbours are listed, so longer bonds may be left out."]}, "run_times": {"this_property": ["Our DFT code, r²SCAN single point, 2 runs (8 atoms): 5 s (54 k-points) and 8 s (256 k-points) on 4 vCPUs (AMD EPYC 9R45).", "Our DFT code, r²SCAN single point with band energies, 3 runs (8 atoms): from 6 s (5×5×5 k-mesh, bands at 4 k-points) to 14 s (54 k-points, bands at 19 k-points) on 4 vCPUs, summing to 33 s.", "Our DFT code, HSE06 single point with band energies (8 atoms, 54 k-points, bands at 1 k-point): 15 s on 16 vCPUs (AMD EPYC).", "Our DFT code, r²SCAN DFPT Γ-point phonons, permittivity and Born charges with their ground state (8 atoms, 5×5×5 k-mesh, 5×5×5 k-mesh for the density and further k-points of its own for the field's response): 30 s on 16 vCPUs (AMD EPYC).", "pydefect, finite-size charge corrections, 32 runs: 2 to 3 s each on 4 vCPUs, summing to 65 s.", "Its runs, timed or not, include those on the perfect crystal, and any on an element, but not those behind its hull of competing phases."]}}